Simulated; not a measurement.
{"formula": "KPbSnBr6", "space_group": "P-31c", "property": "orbital make-up of the electronic states", "method": {"name": "r²SCAN+rVV10, with Löwdin's projections of the states", "program": "our DFT code", "known_error": "In our tests on 61 crystals, our DFT code and VASP agreed within 0.05 eV on a centre and 1 point on a share nine times in ten, but another choice of orbitals often changes a share by 10 to 60% of itself, and typically moves a centre by 0.1 eV, or by 0.3 for an early metal's d and 0.7 for a metal's p."}, "notes": ["Our DFT code projects the states on free atoms' orbitals, made orthogonal by Löwdin's method, and our own script averages over energy, so counts and shares are approximate.", "A shell's centre is the mean energy of the middle 80% of its filled states, over all its element's atoms, and its marks are the means around their 10% and 90% points. Its count includes its share of the bonds, so a formally empty shell has one too.", "Energies are from the valence-band top, and states are counted down to −17 eV. A shell may have gaps between its marks, so its centre is a mean and needn't be a level. Weight in a distant band can pull a mark far out, and the centre too.", "The shares of the highest filled and the lowest empty state are means over any states that are degenerate with them. Those within 0.3 eV can differ, since a flatter band nearby can outweigh that state.", "The rest of the states lies in shells that aren't named, such as most elements' outer s, or in no orbital, as between the atoms. Most metals' empty p shells aren't projected on, so their neighbours' counts and shares take in part of that weight.", "These states are calculated without spin–orbit coupling, which would split Br 4p, Pb 6p and Sn 5p.", "The remaining notes are on the crystal's structure and ground state.", "Without spin–orbit coupling, the gap in r²SCAN+rVV10 of a compound of Pb, Bi or Po can be far wider than the real one, as it is in PbTe and Bi₂Te₃.", "r²SCAN+rVV10 can choose the wrong magnetic order, or give one to a crystal that really has none."], "caution": "The crystal's structure or ground state is in some doubt; see the notes after the results.", "structure": {"cell": {"a": 7.5, "c": 13.463}, "sites": [["K", "2b", 0, 0, 0], ["Pb", "2c", "1/3", "2/3", 0.25], ["Sn", "2d", "2/3", "1/3", 0.25], ["Br", "12i", 0.0247, 0.3773, 0.6278]], "relaxed_in": "r²SCAN+rVV10", "starting_structure": "a calculated one from the Alexandria database"}, "values": {"filled_shells": {"K 3p": {"electrons_per_atom": 6.0, "centre_eV": -13.29, "lower_mark_eV": -13.3, "upper_mark_eV": -13.3}, "Pb 6s": {"electrons_per_atom": 2.0, "centre_eV": -7.3, "lower_mark_eV": -8.5, "upper_mark_eV": -1.4}, "Pb 6p": {"electrons_per_atom": 1.3, "centre_eV": null, "lower_mark_eV": null, "upper_mark_eV": -2.7}, "Sn 5s": {"electrons_per_atom": 1.6, "centre_eV": -6.21, "lower_mark_eV": -10.6, "upper_mark_eV": 0.0}, "Sn 5p": {"electrons_per_atom": 1.7, "centre_eV": null, "lower_mark_eV": null, "upper_mark_eV": -3.5}, "Br 4p": {"electrons_per_atom": 5.4, "centre_eV": -2.64, "lower_mark_eV": -4.4, "upper_mark_eV": -1.6}}, "shares_within_0.3_eV_of_the_valence_band_top_percent": {"Br 4p": 63, "Sn 5s": 34, "the rest": 3}, "shares_within_0.3_eV_of_the_conduction_band_bottom_percent": {"Br 4p": 60, "Sn 5s": 36, "the rest": 4}, "shares_of_the_highest_filled_state_percent": {"Br 4p": 63, "Sn 5s": 34, "the rest": 3}, "shares_of_the_lowest_empty_state_percent": {"Br 4p": 58, "Sn 5s": 33, "Pb 6s": 1, "the rest": 7}, "other_spins_edge_below_the_valence_band_top_eV": 1.21, "other_spins_edge_above_the_conduction_band_bottom_eV": 2.34, "top_and_bottom_have_opposite_spins": true}, "ground_state": {"method": "r²SCAN+rVV10", "program": "our DFT code", "energy_above_hull_meV_per_atom": 95, "magnetic_order": "ferromagnetic", "kind_of_order_is_decided_in_this_method": false}, "notes_on_the_results": {"notes": ["Part of Pb 6p lies far down, among the s bands, which pull its lower mark down to −15.0 eV, and can pull its centre too, which comes out at −4.63 eV, so neither is given as a value.", "Part of Sn 5p lies far down, among the s bands, which pull its lower mark down to −15.0 eV, and can pull its centre too, which comes out at −5.88 eV, so neither is given as a value.", "The highest energy at which K 3p holds most of the states is −13.26 eV, and the next band begins 5.05 eV above that.", "The remaining notes are on the crystal's structure and ground state.", "The magnetic order is undecided, since the lowest states are too close to rank with confidence. The spins lie 7.5 Å or more apart and hardly couple, so they would be paramagnetic at all but the lowest temperatures.", "The gap depends on the order: in r²SCAN+rVV10 and on the same k-points, another state, with opposed spins and no net moment, has a gap that is 0.08 eV wider."]}, "run_times": {"this_property": ["Our DFT code, r²SCAN+rVV10 single point with density of states (18 atoms, 75 k-points, 405-point k-mesh for the density of states, spin-polarised): 4.1 min on 16 vCPUs (Intel Xeon)."]}}